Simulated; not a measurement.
{"formula": "SrAgSeF", "space_group": "P4/nmm", "property": "surface energy and band edges", "of": {"face": "(1 0 1)", "termination": "Se, with AgF at 0.75 Å beneath it as cut"}, "method": {"name": "r²SCAN on a slab, with HSE06 for the band edges that are marked so", "program": "dft", "known_error": "In our tests on ten faces, ionisation energies were on average 0.4 eV off in HSE06 and 0.8 in r²SCAN, and up to 1.1 and 1.7 too low (MgO), and seven faces' affinities 0.3 and 0.4 eV off on average, and up to 0.9 and 1.2; the surface energy is untested."}, "notes": ["The band edges are the crystal's own, and leave out the face's states in the gap.", "The cut breaks 9.4 Sr–Se (3.28 Å), 4.7 Ag–Se (2.78 Å) and 4.7 Sr–F (2.49 Å) bonds per nm², besides 4.7 Ag–Ag (2.94 Å) contacts, for the two new faces together.", "The slab is bare and stoichiometric. A learned potential (PET-OMat) chose its cut and starting positions, from which r²SCAN relaxed it, with its middle held. A reconstruction may have been missed.", "The remaining notes are on the crystal's structure and ground state.", "r²SCAN puts Cu's and Ag's filled d levels too high, so such a compound's gap is typically 0.6 to 1.1 eV too narrow, and can close."], "structure": {"origin_choice": 2, "cell": {"a": 4.159, "c": 9.329}, "sites": [["Ag", "2a", 0.75, 0.25, 0], ["Sr", "2c", 0.25, 0.25, 0.3523], ["Se", "2c", 0.25, 0.25, 0.8025], ["F", "2b", 0.75, 0.25, 0.5]], "relaxed_in": "r²SCAN", "starting_structure": "a calculated one, made by putting other elements into a structure from the Materials Project or the Crystallography Open Database and relaxing it with the learned potential PET-OMat", "slab": {"atoms": 40, "thickness_A": 19.0, "surface_cell": {"a": 4.16, "b": 10.21, "gamma": 90.0}}}, "values": {"surface_energy_J_per_m2": 0.68, "ionisation_energy_eV": 5.45, "electron_affinity_eV": 3.9, "ionisation_energy_hse06_eV": 5.8, "electron_affinity_hse06_eV": 3.74, "gap_at_face_eV": 0.69, "filled_surface_states_above_valence_top_eV": 0.86, "tensile_surface_stress_averaged_over_directions_N_per_m": 0.1, "outer_atoms_move_out_from_slab_middle_A": {"Se": 0.01}}, "ground_state": {"method": "r²SCAN", "program": "dft", "energy_above_hull_meV_per_atom": 0, "magnetic_order": "none"}, "notes_on_the_results": {"notes": ["Another cut of this face gives 0.67 J/m²."]}, "run_times": {"this_property": ["The learned potential PET-OMat, first guess at the structure, which DFT may not use (8 atoms): 9 s on 4 vCPUs (AMD EPYC).", "The learned potential PET-OMat, screening and relaxations of candidate slabs, 3 runs (at most 128 atoms): from 43 s (1 face) to 3.6 min (12 faces) on 16 vCPUs (AMD EPYC), summing to 5.0 min.", "r²SCAN relaxation in a fixed cell, 8 runs (cell with vacuum): from 17 s (24 atoms, 8 k-points, 5 steps) to 41 s (40 atoms, 18 k-points, 6 steps) on 16 vCPUs (AMD EPYC), summing to 3.6 min.", "r²SCAN single point, 11 runs: from 5 s (8 atoms, 80 k-points) to 54 s (32 atoms, 16 k-points, cell with vacuum) on 4 vCPUs (AMD EPYC), summing to 4.3 min.", "r²SCAN single point, 5 runs (cell with vacuum): from 13 s (24 atoms, 21 k-points) to 33 s (48 atoms, 10 k-points) on 16 vCPUs (AMD EPYC), summing to 1.9 min.", "r²SCAN single point with band energies, 4 runs (cell with vacuum): from 46 s (40 atoms, 10 k-points, bands at 21 k-points) to 68 s (48 atoms, 16 k-points, bands at 28 k-points) on 16 vCPUs (AMD EPYC), summing to 3.8 min.", "r²SCAN single point with band energies, 2 runs (8 atoms, bands at 1 k-point): 6 s (64 k-points) and 6 s (75 k-points) on 4 vCPUs (AMD EPYC).", "HSE06 single point (8 atoms, 64 k-points): 20 s on 16 vCPUs (Intel Xeon).", "HSE06 single point, 4 runs (cell with vacuum): from 42 s (32 atoms, 3 k-points) to 77 s (24 atoms, 8 k-points) on 16 vCPUs (AMD EPYC), summing to 3.7 min.", "Together these used 5.2 vCPU-hours.", "These runs were for 4 cuts of its faces together."]}}